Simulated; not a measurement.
{"formula": "Zn4OS3", "space_group": "P-43m", "property": "electronic permittivity and Born charges", "method": {"name": "HSE06 perturbation theory, with the ions held, on the structure from r²SCAN", "program": "dft", "known_error": "In our tests of HSE06 on 19 crystals without moments, the electronic permittivity was typically 2% from the measured one, and at worst 35% too low."}, "notes": ["The indices and the reflectance, at normal incidence, hold well below the gap and above the vibrations, and the polarisability is by Clausius and Mossotti's relation.", "Tensors have x along a and y in the plane of a and b, and a Born tensor is that of the atom at its site's listed position, with a row for each direction of the field.", "The structure's stability wasn't tested in HSE06.", "The remaining notes are on the crystal's structure and ground state.", "The gap of an oxide of Zn, Cd, In or tetravalent Sn in r²SCAN is often half the real one."], "values": {"electronic_permittivity": 4.98, "refractive_index": 2.23, "principal_refractive_indices": [2.232, 2.232, 2.232], "birefringence": 0.0, "reflectance_below_the_gap": 0.145, "electronic_polarisability_Å3_per_formula_unit": 18.9, "electronic_permittivity_tensor": [[4.98, 0, 0], [0, 4.98, 0], [0, 0, 4.98]], "born_charges_e": [{"site": "Zn", "mean": 2.08, "tensor": [[2.08, 0.04, 0.04], [0.04, 2.08, 0.04], [0.04, 0.04, 2.08]]}, {"site": "O", "mean": -2.61}, {"site": "S", "mean": -1.9, "tensor": [[-1.62, 0, 0], [0, -2.05, 0], [0, 0, -2.05]]}]}, "structure": {"cell": {"a": 5.178}, "sites": [["Zn", "4e", 0.2276, 0.2276, 0.2276], ["O", "1a", 0, 0, 0], ["S", "3c", 0, 0.5, 0.5]], "relaxed_in": "r²SCAN", "starting_structure": "a calculated one from the Open Quantum Materials Database"}, "ground_state": {"method": "r²SCAN", "program": "dft", "energy_above_hull_meV_per_atom": 79, "magnetic_order": "none"}, "run_times": {"this_property": ["HSE06 single point (8 atoms, 32 k-points): 8 s on 16 vCPUs (AMD EPYC).", "HSE06 DFPT permittivity and Born charges with their ground state (8 atoms, 32 k-points, 32-point k-mesh for the field's response in a reduced basis, 384-point k-mesh for the sum of the electric susceptibility, 3×3×3 k-mesh for the exact exchange in that response): 4.9 min on 16 vCPUs (AMD EPYC).", "Together these used 80 vCPU-minutes."]}}